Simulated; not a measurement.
{"formula": "Sc2Pt2Zn3", "space_group": "C2/m", "property": "orbital make-up of the electronic states", "method": {"name": "r²SCAN, with Löwdin's projections of the states", "program": "our DFT code", "known_error": "In our tests on 61 crystals, our DFT code and VASP agreed within 0.05 eV on a centre and 1 point on a share nine times in ten, but another choice of orbitals often changes a share by 10 to 60% of itself, and typically moves a centre by 0.1 eV, or by 0.3 for an early metal's d and 0.7 for a metal's p."}, "notes": ["Our DFT code projects the states on free atoms' orbitals, made orthogonal by Löwdin's method, and our own script averages over energy, so counts and shares are approximate.", "A shell's centre is the mean energy of the middle 80% of its filled states, over all its element's atoms, and its marks are the means around their 10% and 90% points. Its count includes its share of the bonds, so a formally empty shell has one too.", "In our tests against measurement (in arXiv:1505.05245 and arXiv:2007.11150), r²SCAN put the d states of Zn and Cd 1.6 to 3.2 eV too high.", "Energies are from the Fermi level, and states are counted down to −12 eV, or −17 for Sc 3d and Zn 3d. A shell may have gaps between its marks, so its centre is a mean and needn't be a level. Weight in a distant band can pull a mark far out, and the centre too.", "Densities of states are of both spins, and are converged to about 5%, except beside narrow peaks and in dips. Those at the Fermi level are averaged over about 0.1 eV, so beside a steep edge they take in its tail.", "The d shell of Sc is wide enough to take in part of the neighbours' states, so its weight in the filled states and at the Fermi level can be too high.", "These states are calculated without spin–orbit coupling, which would split Pt 5d."], "caution": "Some of these results are doubtful; see the notes after them.", "values": {"filled_shells": {"Sc 3d": {"electrons_per_atom": 2.0, "centre_eV": -2.33, "lower_mark_eV": -5.7, "upper_mark_eV": -0.2}, "Pt 5d": {"electrons_per_atom": 9.2, "centre_eV": -3.76, "lower_mark_eV": -5.5, "upper_mark_eV": -2.5}, "Zn 3d": {"electrons_per_atom": 10.0, "centre_eV": -7.44, "lower_mark_eV": -7.8, "upper_mark_eV": -6.8}}, "states_at_the_fermi_level_per_eV_per_atom": 0.49, "mean_states_per_eV_per_atom_in_ranges_from_the_fermi_level": {"−1.5 to 0 eV": 0.43, "−0.3 to 0 eV": 0.51, "0 to 0.3 eV": 0.52, "0 to 1.5 eV": 0.5}, "shares_at_the_fermi_level_percent": {"Sc 3d": 46, "Pt 5d": 8, "Zn 3d": 1, "the rest": 45}, "states_at_the_fermi_level_per_eV_per_atom_of_its_element": {"Sc 3d": 0.8, "Pt 5d": 0.13, "Zn 3d": 0.011}}, "structure": {"cell": {"a": 9.195, "b": 4.186, "c": 6.545, "beta": 110.34}, "sites": [["Sc", "4i", 0.3525, 0, 0.2261], ["Pt", "4i", 0.3516, 0, 0.8005], ["Zn", "2a", 0, 0, 0], ["Zn", "4i", 0.1196, 0, 0.4403]], "relaxed_in": "r²SCAN", "starting_structure": "a calculated one from the Alexandria database"}, "ground_state": {"method": "r²SCAN", "program": "our DFT code", "energy_above_hull_meV_per_atom": 32, "magnetic_order": "none"}, "notes_on_the_results": {"notes": ["Within 1.5 eV of the Fermi level the density of states, per eV and atom and averaged over about 0.1 eV, is highest (0.60) at +1.20 eV. Within 1.5 eV of the Fermi level it is lowest (0.34) at −1.20 eV.", "The rest of the states lies in shells that aren't named, such as most elements' outer s, or in no orbital, as between the atoms. At the Fermi level it is so large that the named shells are a poor description. Most metals' empty p shells aren't projected on, so their neighbours' counts and shares take in part of that weight."]}, "run_times": {"this_property": ["Our DFT code, r²SCAN single point with density of states (7 atoms, 600 k-points, 3,179-point k-mesh for the density of states): 31 s on 16 vCPUs (AMD EPYC)."]}}